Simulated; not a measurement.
{"series": "on several surfaces: Al₂Me₆ binds at X–H and loses Me as CH₄", "what_changes": "the surface", "about": "These values are gathered from the members' own records, and the series may have further members that aren't given here. A pair of members is compared in the methods that have both. The methods disagree on it if two put it in opposite orders, each by more than any stated margin, and it's otherwise too close to tell if one is within that margin. Signs are counted likewise. A percentage is null where the mean size is within the margin. Agreement between methods doesn't show that they're right.", "quantities": [{"quantity": "the barrier from the lowest earlier minimum on the surface to the saddle, in eV", "methods_and_checks": [{"for": ["Si(100)-(2×1), with one H on each dimer atom"], "about": "Plane-wave PAW DFT on slabs in VASP 6.6.1, with no zero-point terms. A learned potential proposed the structures, r²SCAN+rVV10 converged them, and any other method is a single point on those. This sort of step hasn't been checked against measurements. Where 17 of our saddles' energies from the gas were set against experiments, mostly for small molecules on silicon and metals, r²SCAN+rVV10 was off by 0.38 eV on average (70% of their mean size), and too low in 16. On the same structures the error was 0.30 eV (55%) in rev-vdW-DF2, 0.28 eV (51%) in RPBE. These checks, and any counts of repeated searches, are from calculations in our DFT code, another code. On our DFT code's structures for 81 cases, VASP's barriers and energies differed from that code's by a mean 0.016 eV in r²SCAN+rVV10 (1.4% of their mean size), by 0.009 eV or less in HSE06-D3(BJ) and RPBE (under 1%), and by 0.031 eV in rev-vdW-DF2 (3%). In the 38 quickest of 64 cases that were repeated whole, r²SCAN+rVV10's values differed by a median 0.013 eV (1%). But three of those searches ended with another path or site, and had values up to fourfold, or 1.5 eV, apart. RPBE has no dispersion term, so can put a state that dispersion binds, as it does a large adsorbed molecule, far too high. The methods' agreement is therefore also counted without it. A value “on a cluster” is a hybrid's on the slab, corrected to the named method on a cluster that is cut from it, and so isn't independent of that hybrid's."}, {"for": ["hydroxylated α-Al₂O₃(0001), with 15.3 bridging OH per nm²"], "about": "Plane-wave PAW DFT on slabs in VASP 6.6.1, with no zero-point terms. A learned potential proposed the structures, r²SCAN+rVV10 converged them, and any other method is a single point on those. This sort of step missed our check against measurements. Against 4 measured apparent activation energies, of silanes with silica's OH and of water with Al–CH₃, with zero-point terms added, r²SCAN+rVV10 was off by 0.27 eV on average (31% of their mean size), and too low in 2. On the same structures the error was 0.26 eV (30%) in HSE06-D3(BJ), 0.28 eV (33%) in rev-vdW-DF2, 0.48 eV (56%) in RPBE. Of 5 differences over 0.3 eV between those cases, r²SCAN+rVV10 had the right sign in 3, and was off by 0.45 eV (55%) on average. One reference was measured in supercritical CO₂, and one is our slope through two measured rates. No barrier of a metal precursor, or on a nitride, was checked. As a rough test of energies, one molecule's ligand exchanges in r²SCAN+rVV10 released this share of a whole cycle's measured heat, which includes the film's condensation: 72% for Al₂O₃. These checks, and any counts of repeated searches, are from calculations in our DFT code, another code. On our DFT code's structures for 81 cases, VASP's barriers and energies differed from that code's by a mean 0.016 eV in r²SCAN+rVV10 (1.4% of their mean size), by 0.009 eV or less in HSE06-D3(BJ) and RPBE (under 1%), and by 0.031 eV in rev-vdW-DF2 (3%). In the 38 quickest of 64 cases that were repeated whole, r²SCAN+rVV10's values differed by a median 0.013 eV (1%). But three of those searches ended with another path or site, and had values up to fourfold, or 1.5 eV, apart. RPBE has no dispersion term, so can put a state that dispersion binds, as it does a large adsorbed molecule, far too high. The methods' agreement is therefore also counted without it."}, {"for": ["α-cristobalite SiO₂(101) with 4.9 single silanols per nm²", "β-Si₃N₄(0001) with 6.0 NH₂ and 6.0 NH per nm²"], "about": "Plane-wave PAW DFT on slabs in VASP 6.6.1, with no zero-point terms. A learned potential proposed the structures, r²SCAN+rVV10 converged them, and any other method is a single point on those. This sort of step missed our check against measurements. Against 4 measured apparent activation energies, of silanes with silica's OH and of water with Al–CH₃, with zero-point terms added, r²SCAN+rVV10 was off by 0.27 eV on average (31% of their mean size), and too low in 2. On the same structures the error was 0.26 eV (30%) in HSE06-D3(BJ), 0.28 eV (33%) in rev-vdW-DF2, 0.48 eV (56%) in RPBE. Of 5 differences over 0.3 eV between those cases, r²SCAN+rVV10 had the right sign in 3, and was off by 0.45 eV (55%) on average. One reference was measured in supercritical CO₂, and one is our slope through two measured rates. No barrier of a metal precursor, or on a nitride, was checked. As a rough test of energies, one molecule's ligand exchanges in r²SCAN+rVV10 released this share of a whole cycle's measured heat, which includes the film's condensation: 72% for Al₂O₃. These checks, and any counts of repeated searches, are from calculations in our DFT code, another code. On our DFT code's structures for 81 cases, VASP's barriers and energies differed from that code's by a mean 0.016 eV in r²SCAN+rVV10 (1.4% of their mean size), by 0.009 eV or less in HSE06-D3(BJ) and RPBE (under 1%), and by 0.031 eV in rev-vdW-DF2 (3%). In the 38 quickest of 64 cases that were repeated whole, r²SCAN+rVV10's values differed by a median 0.013 eV (1%). But three of those searches ended with another path or site, and had values up to fourfold, or 1.5 eV, apart. RPBE has no dispersion term, so can put a state that dispersion binds, as it does a large adsorbed molecule, far too high. The methods' agreement is therefore also counted without it. A value “on a cluster” is a hybrid's on the slab, corrected to the named method on a cluster that is cut from it, and so isn't independent of that hybrid's."}], "members": [{"member": "Si(100)-(2×1), with one H on each dimer atom", "r²SCAN+rVV10": 1.61, "HSE06-D3(BJ)": 1.58, "rev-vdW-DF2": 1.56, "RPBE": 1.85, "ωB97M-V on a cluster": 1.88}, {"member": "hydroxylated α-Al₂O₃(0001), with 15.3 bridging OH per nm²", "note": "Its own record lists a doubt.", "r²SCAN+rVV10": 0.81, "HSE06-D3(BJ)": 0.86, "rev-vdW-DF2": 0.8, "RPBE": 1.01}, {"member": "α-cristobalite SiO₂(101) with 4.9 single silanols per nm²", "r²SCAN+rVV10": 0.5, "HSE06-D3(BJ)": 0.56, "rev-vdW-DF2": 0.53, "RPBE": 0.84, "ωB97M-V on a cluster": 0.65}, {"member": "β-Si₃N₄(0001) with 6.0 NH₂ and 6.0 NH per nm²", "note": "Its own record lists a doubt.", "r²SCAN+rVV10": 1.38, "HSE06-D3(BJ)": 1.45, "rev-vdW-DF2": 1.3, "RPBE": 1.25, "ωB97M-V on a cluster": 1.56}], "agreement": {"margin": 0.03, "all methods but RPBE and ωB97M-V on a cluster": {"on_each_member's_sign": {"agree": 4, "disagree": 0}, "on_each_pair's_order": {"agree": 6, "disagree": 0}}, "all methods": {"on_each_member's_sign": {"agree": 4, "disagree": 0}, "on_each_pair's_order": {"agree": 6, "disagree": 0}}, "HSE06-D3(BJ) against r²SCAN+rVV10": {"on_each_member's_sign": {"agree": 4, "disagree": 0}, "on_each_pair's_order": {"agree": 6, "disagree": 0}, "mean_difference": 0.0375, "mean_absolute_difference_as_percent_of_the_mean_size": 4.9, "mean_absolute_difference_in_changes_between_members_as_percent_of_their_mean_size": 7.9}, "rev-vdW-DF2 against r²SCAN+rVV10": {"on_each_member's_sign": {"agree": 4, "disagree": 0}, "on_each_pair's_order": {"agree": 6, "disagree": 0}, "mean_difference": -0.0275, "mean_absolute_difference_as_percent_of_the_mean_size": 4.0, "mean_absolute_difference_in_changes_between_members_as_percent_of_their_mean_size": 9.5}, "RPBE against r²SCAN+rVV10": {"on_each_member's_sign": {"agree": 4, "disagree": 0}, "on_each_pair's_order": {"agree": 6, "disagree": 0}, "mean_difference": 0.163, "mean_absolute_difference_as_percent_of_the_mean_size": 21.2, "mean_absolute_difference_in_changes_between_members_as_percent_of_their_mean_size": 37.2}, "ωB97M-V on a cluster against r²SCAN+rVV10": {"on_each_member's_sign": {"agree": 3, "disagree": 0}, "on_each_pair's_order": {"agree": 3, "disagree": 0}, "mean_difference": 0.2, "mean_absolute_difference_as_percent_of_the_mean_size": 17.2, "mean_absolute_difference_in_changes_between_members_as_percent_of_their_mean_size": 10.8}}}, {"quantity": "the largest rise on the whole way from the reactants to the products, any desorption included, in eV", "methods_and_checks": [{"for": ["Si(100)-(2×1), with one H on each dimer atom"], "about": "Plane-wave PAW DFT on slabs in VASP 6.6.1, with no zero-point terms. A learned potential proposed the structures, r²SCAN+rVV10 converged them, and any other method is a single point on those. This sort of step hasn't been checked against measurements. Where 17 of our saddles' energies from the gas were set against experiments, mostly for small molecules on silicon and metals, r²SCAN+rVV10 was off by 0.38 eV on average (70% of their mean size), and too low in 16. On the same structures the error was 0.30 eV (55%) in rev-vdW-DF2, 0.28 eV (51%) in RPBE. These checks, and any counts of repeated searches, are from calculations in our DFT code, another code. On our DFT code's structures for 81 cases, VASP's barriers and energies differed from that code's by a mean 0.016 eV in r²SCAN+rVV10 (1.4% of their mean size), by 0.009 eV or less in HSE06-D3(BJ) and RPBE (under 1%), and by 0.031 eV in rev-vdW-DF2 (3%). In the 38 quickest of 64 cases that were repeated whole, r²SCAN+rVV10's values differed by a median 0.013 eV (1%). But three of those searches ended with another path or site, and had values up to fourfold, or 1.5 eV, apart. RPBE has no dispersion term, so can put a state that dispersion binds, as it does a large adsorbed molecule, far too high. The methods' agreement is therefore also counted without it. A value “on a cluster” is a hybrid's on the slab, corrected to the named method on a cluster that is cut from it, and so isn't independent of that hybrid's."}, {"for": ["hydroxylated α-Al₂O₃(0001), with 15.3 bridging OH per nm²"], "about": "Plane-wave PAW DFT on slabs in VASP 6.6.1, with no zero-point terms. A learned potential proposed the structures, r²SCAN+rVV10 converged them, and any other method is a single point on those. This sort of step missed our check against measurements. Against 4 measured apparent activation energies, of silanes with silica's OH and of water with Al–CH₃, with zero-point terms added, r²SCAN+rVV10 was off by 0.27 eV on average (31% of their mean size), and too low in 2. On the same structures the error was 0.26 eV (30%) in HSE06-D3(BJ), 0.28 eV (33%) in rev-vdW-DF2, 0.48 eV (56%) in RPBE. Of 5 differences over 0.3 eV between those cases, r²SCAN+rVV10 had the right sign in 3, and was off by 0.45 eV (55%) on average. One reference was measured in supercritical CO₂, and one is our slope through two measured rates. No barrier of a metal precursor, or on a nitride, was checked. As a rough test of energies, one molecule's ligand exchanges in r²SCAN+rVV10 released this share of a whole cycle's measured heat, which includes the film's condensation: 72% for Al₂O₃. These checks, and any counts of repeated searches, are from calculations in our DFT code, another code. On our DFT code's structures for 81 cases, VASP's barriers and energies differed from that code's by a mean 0.016 eV in r²SCAN+rVV10 (1.4% of their mean size), by 0.009 eV or less in HSE06-D3(BJ) and RPBE (under 1%), and by 0.031 eV in rev-vdW-DF2 (3%). In the 38 quickest of 64 cases that were repeated whole, r²SCAN+rVV10's values differed by a median 0.013 eV (1%). But three of those searches ended with another path or site, and had values up to fourfold, or 1.5 eV, apart. RPBE has no dispersion term, so can put a state that dispersion binds, as it does a large adsorbed molecule, far too high. The methods' agreement is therefore also counted without it."}, {"for": ["α-cristobalite SiO₂(101) with 4.9 single silanols per nm²", "β-Si₃N₄(0001) with 6.0 NH₂ and 6.0 NH per nm²"], "about": "Plane-wave PAW DFT on slabs in VASP 6.6.1, with no zero-point terms. A learned potential proposed the structures, r²SCAN+rVV10 converged them, and any other method is a single point on those. This sort of step missed our check against measurements. Against 4 measured apparent activation energies, of silanes with silica's OH and of water with Al–CH₃, with zero-point terms added, r²SCAN+rVV10 was off by 0.27 eV on average (31% of their mean size), and too low in 2. On the same structures the error was 0.26 eV (30%) in HSE06-D3(BJ), 0.28 eV (33%) in rev-vdW-DF2, 0.48 eV (56%) in RPBE. Of 5 differences over 0.3 eV between those cases, r²SCAN+rVV10 had the right sign in 3, and was off by 0.45 eV (55%) on average. One reference was measured in supercritical CO₂, and one is our slope through two measured rates. No barrier of a metal precursor, or on a nitride, was checked. As a rough test of energies, one molecule's ligand exchanges in r²SCAN+rVV10 released this share of a whole cycle's measured heat, which includes the film's condensation: 72% for Al₂O₃. These checks, and any counts of repeated searches, are from calculations in our DFT code, another code. On our DFT code's structures for 81 cases, VASP's barriers and energies differed from that code's by a mean 0.016 eV in r²SCAN+rVV10 (1.4% of their mean size), by 0.009 eV or less in HSE06-D3(BJ) and RPBE (under 1%), and by 0.031 eV in rev-vdW-DF2 (3%). In the 38 quickest of 64 cases that were repeated whole, r²SCAN+rVV10's values differed by a median 0.013 eV (1%). But three of those searches ended with another path or site, and had values up to fourfold, or 1.5 eV, apart. RPBE has no dispersion term, so can put a state that dispersion binds, as it does a large adsorbed molecule, far too high. The methods' agreement is therefore also counted without it. A value “on a cluster” is a hybrid's on the slab, corrected to the named method on a cluster that is cut from it, and so isn't independent of that hybrid's."}], "members": [{"member": "Si(100)-(2×1), with one H on each dimer atom", "r²SCAN+rVV10": 1.61, "HSE06-D3(BJ)": 1.58, "rev-vdW-DF2": 1.56, "RPBE": 2.24, "ωB97M-V on a cluster": 1.88}, {"member": "hydroxylated α-Al₂O₃(0001), with 15.3 bridging OH per nm²", "note": "Its own record lists a doubt.", "r²SCAN+rVV10": 0.81, "HSE06-D3(BJ)": 0.86, "rev-vdW-DF2": 0.8, "RPBE": 1.2}, {"member": "α-cristobalite SiO₂(101) with 4.9 single silanols per nm²", "r²SCAN+rVV10": 0.5, "HSE06-D3(BJ)": 0.56, "rev-vdW-DF2": 0.53, "RPBE": 1.15, "ωB97M-V on a cluster": 0.65}, {"member": "β-Si₃N₄(0001) with 6.0 NH₂ and 6.0 NH per nm²", "note": "Its own record lists a doubt.", "r²SCAN+rVV10": 1.38, "HSE06-D3(BJ)": 1.45, "rev-vdW-DF2": 1.3, "RPBE": 1.25, "ωB97M-V on a cluster": 1.56}], "agreement": {"margin": 0.03, "all methods but RPBE and ωB97M-V on a cluster": {"on_each_member's_sign": {"agree": 4, "disagree": 0}, "on_each_pair's_order": {"agree": 6, "disagree": 0}}, "all methods": {"on_each_member's_sign": {"agree": 4, "disagree": 0}, "on_each_pair's_order": {"agree": 6, "disagree": 0}}, "HSE06-D3(BJ) against r²SCAN+rVV10": {"on_each_member's_sign": {"agree": 4, "disagree": 0}, "on_each_pair's_order": {"agree": 6, "disagree": 0}, "mean_difference": 0.0375, "mean_absolute_difference_as_percent_of_the_mean_size": 4.9, "mean_absolute_difference_in_changes_between_members_as_percent_of_their_mean_size": 7.9}, "rev-vdW-DF2 against r²SCAN+rVV10": {"on_each_member's_sign": {"agree": 4, "disagree": 0}, "on_each_pair's_order": {"agree": 6, "disagree": 0}, "mean_difference": -0.0275, "mean_absolute_difference_as_percent_of_the_mean_size": 4.0, "mean_absolute_difference_in_changes_between_members_as_percent_of_their_mean_size": 9.5}, "RPBE against r²SCAN+rVV10": {"on_each_member's_sign": {"agree": 4, "disagree": 0}, "on_each_pair's_order": {"agree": 6, "disagree": 0}, "mean_difference": 0.385, "mean_absolute_difference_as_percent_of_the_mean_size": 41.9, "mean_absolute_difference_in_changes_between_members_as_percent_of_their_mean_size": 66.2}, "ωB97M-V on a cluster against r²SCAN+rVV10": {"on_each_member's_sign": {"agree": 3, "disagree": 0}, "on_each_pair's_order": {"agree": 3, "disagree": 0}, "mean_difference": 0.2, "mean_absolute_difference_as_percent_of_the_mean_size": 17.2, "mean_absolute_difference_in_changes_between_members_as_percent_of_their_mean_size": 10.8}}}, {"quantity": "the saddle's energy from the gas, in eV", "methods_and_checks": [{"for": ["Si(100)-(2×1), with one H on each dimer atom"], "about": "Plane-wave PAW DFT on slabs in VASP 6.6.1, with no zero-point terms. A learned potential proposed the structures, r²SCAN+rVV10 converged them, and any other method is a single point on those. This sort of step hasn't been checked against measurements. Where 17 of our saddles' energies from the gas were set against experiments, mostly for small molecules on silicon and metals, r²SCAN+rVV10 was off by 0.38 eV on average (70% of their mean size), and too low in 16. On the same structures the error was 0.30 eV (55%) in rev-vdW-DF2, 0.28 eV (51%) in RPBE. These checks, and any counts of repeated searches, are from calculations in our DFT code, another code. On our DFT code's structures for 81 cases, VASP's barriers and energies differed from that code's by a mean 0.016 eV in r²SCAN+rVV10 (1.4% of their mean size), by 0.009 eV or less in HSE06-D3(BJ) and RPBE (under 1%), and by 0.031 eV in rev-vdW-DF2 (3%). In the 38 quickest of 64 cases that were repeated whole, r²SCAN+rVV10's values differed by a median 0.013 eV (1%). But three of those searches ended with another path or site, and had values up to fourfold, or 1.5 eV, apart. RPBE has no dispersion term, so can put a state that dispersion binds, as it does a large adsorbed molecule, far too high. The methods' agreement is therefore also counted without it. A value “on a cluster” is a hybrid's on the slab, corrected to the named method on a cluster that is cut from it, and so isn't independent of that hybrid's."}, {"for": ["hydroxylated α-Al₂O₃(0001), with 15.3 bridging OH per nm²"], "about": "Plane-wave PAW DFT on slabs in VASP 6.6.1, with no zero-point terms. A learned potential proposed the structures, r²SCAN+rVV10 converged them, and any other method is a single point on those. This sort of step missed our check against measurements. Against 4 measured apparent activation energies, of silanes with silica's OH and of water with Al–CH₃, with zero-point terms added, r²SCAN+rVV10 was off by 0.27 eV on average (31% of their mean size), and too low in 2. On the same structures the error was 0.26 eV (30%) in HSE06-D3(BJ), 0.28 eV (33%) in rev-vdW-DF2, 0.48 eV (56%) in RPBE. Of 5 differences over 0.3 eV between those cases, r²SCAN+rVV10 had the right sign in 3, and was off by 0.45 eV (55%) on average. One reference was measured in supercritical CO₂, and one is our slope through two measured rates. No barrier of a metal precursor, or on a nitride, was checked. As a rough test of energies, one molecule's ligand exchanges in r²SCAN+rVV10 released this share of a whole cycle's measured heat, which includes the film's condensation: 72% for Al₂O₃. These checks, and any counts of repeated searches, are from calculations in our DFT code, another code. On our DFT code's structures for 81 cases, VASP's barriers and energies differed from that code's by a mean 0.016 eV in r²SCAN+rVV10 (1.4% of their mean size), by 0.009 eV or less in HSE06-D3(BJ) and RPBE (under 1%), and by 0.031 eV in rev-vdW-DF2 (3%). In the 38 quickest of 64 cases that were repeated whole, r²SCAN+rVV10's values differed by a median 0.013 eV (1%). But three of those searches ended with another path or site, and had values up to fourfold, or 1.5 eV, apart. RPBE has no dispersion term, so can put a state that dispersion binds, as it does a large adsorbed molecule, far too high. The methods' agreement is therefore also counted without it."}, {"for": ["α-cristobalite SiO₂(101) with 4.9 single silanols per nm²", "β-Si₃N₄(0001) with 6.0 NH₂ and 6.0 NH per nm²"], "about": "Plane-wave PAW DFT on slabs in VASP 6.6.1, with no zero-point terms. A learned potential proposed the structures, r²SCAN+rVV10 converged them, and any other method is a single point on those. This sort of step missed our check against measurements. Against 4 measured apparent activation energies, of silanes with silica's OH and of water with Al–CH₃, with zero-point terms added, r²SCAN+rVV10 was off by 0.27 eV on average (31% of their mean size), and too low in 2. On the same structures the error was 0.26 eV (30%) in HSE06-D3(BJ), 0.28 eV (33%) in rev-vdW-DF2, 0.48 eV (56%) in RPBE. Of 5 differences over 0.3 eV between those cases, r²SCAN+rVV10 had the right sign in 3, and was off by 0.45 eV (55%) on average. One reference was measured in supercritical CO₂, and one is our slope through two measured rates. No barrier of a metal precursor, or on a nitride, was checked. As a rough test of energies, one molecule's ligand exchanges in r²SCAN+rVV10 released this share of a whole cycle's measured heat, which includes the film's condensation: 72% for Al₂O₃. These checks, and any counts of repeated searches, are from calculations in our DFT code, another code. On our DFT code's structures for 81 cases, VASP's barriers and energies differed from that code's by a mean 0.016 eV in r²SCAN+rVV10 (1.4% of their mean size), by 0.009 eV or less in HSE06-D3(BJ) and RPBE (under 1%), and by 0.031 eV in rev-vdW-DF2 (3%). In the 38 quickest of 64 cases that were repeated whole, r²SCAN+rVV10's values differed by a median 0.013 eV (1%). But three of those searches ended with another path or site, and had values up to fourfold, or 1.5 eV, apart. RPBE has no dispersion term, so can put a state that dispersion binds, as it does a large adsorbed molecule, far too high. The methods' agreement is therefore also counted without it. A value “on a cluster” is a hybrid's on the slab, corrected to the named method on a cluster that is cut from it, and so isn't independent of that hybrid's."}], "members": [{"member": "Si(100)-(2×1), with one H on each dimer atom", "r²SCAN+rVV10": 1.12, "HSE06-D3(BJ)": 0.93, "rev-vdW-DF2": 1.04, "RPBE": 2.24, "ωB97M-V on a cluster": 1.28}, {"member": "hydroxylated α-Al₂O₃(0001), with 15.3 bridging OH per nm²", "note": "Its own record lists a doubt.", "r²SCAN+rVV10": -0.27, "HSE06-D3(BJ)": -0.39, "rev-vdW-DF2": -0.2, "RPBE": 1.2}, {"member": "α-cristobalite SiO₂(101) with 4.9 single silanols per nm²", "r²SCAN+rVV10": -0.17, "HSE06-D3(BJ)": -0.19, "rev-vdW-DF2": -0.05, "RPBE": 1.15, "ωB97M-V on a cluster": -0.19}, {"member": "β-Si₃N₄(0001) with 6.0 NH₂ and 6.0 NH per nm²", "note": "Its own record lists a doubt.", "r²SCAN+rVV10": 0.26, "HSE06-D3(BJ)": 0.16, "rev-vdW-DF2": 0.27, "RPBE": 1.26, "ωB97M-V on a cluster": 0.29}], "agreement": {"margin": 0.03, "all methods but RPBE and ωB97M-V on a cluster": {"on_each_member's_sign": {"agree": 4, "disagree": 0}, "on_each_pair's_order": {"agree": 6, "disagree": 0}}, "all methods": {"on_each_member's_sign": {"agree": 2, "disagree": 2}, "on_each_pair's_order": {"agree": 5, "disagree": 1}}, "HSE06-D3(BJ) against r²SCAN+rVV10": {"on_each_member's_sign": {"agree": 4, "disagree": 0}, "on_each_pair's_order": {"agree": 6, "disagree": 0}, "mean_difference": -0.108, "mean_absolute_difference_as_percent_of_the_mean_size": 23.6, "mean_absolute_difference_in_changes_between_members_as_percent_of_their_mean_size": 11.5}, "rev-vdW-DF2 against r²SCAN+rVV10": {"on_each_member's_sign": {"agree": 4, "disagree": 0}, "on_each_pair's_order": {"agree": 6, "disagree": 0}, "mean_difference": 0.03, "mean_absolute_difference_as_percent_of_the_mean_size": 15.4, "mean_absolute_difference_in_changes_between_members_as_percent_of_their_mean_size": 14.3}, "RPBE against r²SCAN+rVV10": {"on_each_member's_sign": {"agree": 2, "disagree": 2}, "on_each_pair's_order": {"agree": 5, "disagree": 1}, "mean_difference": 1.23, "mean_absolute_difference_as_percent_of_the_mean_size": 269.8, "mean_absolute_difference_in_changes_between_members_as_percent_of_their_mean_size": 35.0}, "ωB97M-V on a cluster against r²SCAN+rVV10": {"on_each_member's_sign": {"agree": 3, "disagree": 0}, "on_each_pair's_order": {"agree": 3, "disagree": 0}, "mean_difference": 0.0567, "mean_absolute_difference_as_percent_of_the_mean_size": 13.5, "mean_absolute_difference_in_changes_between_members_as_percent_of_their_mean_size": 14.0}}}, {"quantity": "the adsorption energy, in eV", "methods_and_checks": [{"for": ["Si(100)-(2×1), with one H on each dimer atom"], "about": "Plane-wave PAW DFT on slabs in VASP 6.6.1, with no zero-point terms. A learned potential proposed the structures, r²SCAN+rVV10 converged them, and any other method is a single point on those. This sort of step hasn't been checked against measurements. Where 17 of our saddles' energies from the gas were set against experiments, mostly for small molecules on silicon and metals, r²SCAN+rVV10 was off by 0.38 eV on average (70% of their mean size), and too low in 16. On the same structures the error was 0.30 eV (55%) in rev-vdW-DF2, 0.28 eV (51%) in RPBE. These checks, and any counts of repeated searches, are from calculations in our DFT code, another code. On our DFT code's structures for 81 cases, VASP's barriers and energies differed from that code's by a mean 0.016 eV in r²SCAN+rVV10 (1.4% of their mean size), by 0.009 eV or less in HSE06-D3(BJ) and RPBE (under 1%), and by 0.031 eV in rev-vdW-DF2 (3%). In the 38 quickest of 64 cases that were repeated whole, r²SCAN+rVV10's values differed by a median 0.013 eV (1%). But three of those searches ended with another path or site, and had values up to fourfold, or 1.5 eV, apart. RPBE has no dispersion term, so can put a state that dispersion binds, as it does a large adsorbed molecule, far too high. The methods' agreement is therefore also counted without it. A value “on a cluster” is a hybrid's on the slab, corrected to the named method on a cluster that is cut from it, and so isn't independent of that hybrid's."}, {"for": ["hydroxylated α-Al₂O₃(0001), with 15.3 bridging OH per nm²"], "about": "Plane-wave PAW DFT on slabs in VASP 6.6.1, with no zero-point terms. A learned potential proposed the structures, r²SCAN+rVV10 converged them, and any other method is a single point on those. This sort of step missed our check against measurements. Against 4 measured apparent activation energies, of silanes with silica's OH and of water with Al–CH₃, with zero-point terms added, r²SCAN+rVV10 was off by 0.27 eV on average (31% of their mean size), and too low in 2. On the same structures the error was 0.26 eV (30%) in HSE06-D3(BJ), 0.28 eV (33%) in rev-vdW-DF2, 0.48 eV (56%) in RPBE. Of 5 differences over 0.3 eV between those cases, r²SCAN+rVV10 had the right sign in 3, and was off by 0.45 eV (55%) on average. One reference was measured in supercritical CO₂, and one is our slope through two measured rates. No barrier of a metal precursor, or on a nitride, was checked. As a rough test of energies, one molecule's ligand exchanges in r²SCAN+rVV10 released this share of a whole cycle's measured heat, which includes the film's condensation: 72% for Al₂O₃. These checks, and any counts of repeated searches, are from calculations in our DFT code, another code. On our DFT code's structures for 81 cases, VASP's barriers and energies differed from that code's by a mean 0.016 eV in r²SCAN+rVV10 (1.4% of their mean size), by 0.009 eV or less in HSE06-D3(BJ) and RPBE (under 1%), and by 0.031 eV in rev-vdW-DF2 (3%). In the 38 quickest of 64 cases that were repeated whole, r²SCAN+rVV10's values differed by a median 0.013 eV (1%). But three of those searches ended with another path or site, and had values up to fourfold, or 1.5 eV, apart. RPBE has no dispersion term, so can put a state that dispersion binds, as it does a large adsorbed molecule, far too high. The methods' agreement is therefore also counted without it."}, {"for": ["α-cristobalite SiO₂(101) with 4.9 single silanols per nm²", "β-Si₃N₄(0001) with 6.0 NH₂ and 6.0 NH per nm²"], "about": "Plane-wave PAW DFT on slabs in VASP 6.6.1, with no zero-point terms. A learned potential proposed the structures, r²SCAN+rVV10 converged them, and any other method is a single point on those. This sort of step missed our check against measurements. Against 4 measured apparent activation energies, of silanes with silica's OH and of water with Al–CH₃, with zero-point terms added, r²SCAN+rVV10 was off by 0.27 eV on average (31% of their mean size), and too low in 2. On the same structures the error was 0.26 eV (30%) in HSE06-D3(BJ), 0.28 eV (33%) in rev-vdW-DF2, 0.48 eV (56%) in RPBE. Of 5 differences over 0.3 eV between those cases, r²SCAN+rVV10 had the right sign in 3, and was off by 0.45 eV (55%) on average. One reference was measured in supercritical CO₂, and one is our slope through two measured rates. No barrier of a metal precursor, or on a nitride, was checked. As a rough test of energies, one molecule's ligand exchanges in r²SCAN+rVV10 released this share of a whole cycle's measured heat, which includes the film's condensation: 72% for Al₂O₃. These checks, and any counts of repeated searches, are from calculations in our DFT code, another code. On our DFT code's structures for 81 cases, VASP's barriers and energies differed from that code's by a mean 0.016 eV in r²SCAN+rVV10 (1.4% of their mean size), by 0.009 eV or less in HSE06-D3(BJ) and RPBE (under 1%), and by 0.031 eV in rev-vdW-DF2 (3%). In the 38 quickest of 64 cases that were repeated whole, r²SCAN+rVV10's values differed by a median 0.013 eV (1%). But three of those searches ended with another path or site, and had values up to fourfold, or 1.5 eV, apart. RPBE has no dispersion term, so can put a state that dispersion binds, as it does a large adsorbed molecule, far too high. The methods' agreement is therefore also counted without it. A value “on a cluster” is a hybrid's on the slab, corrected to the named method on a cluster that is cut from it, and so isn't independent of that hybrid's."}], "members": [{"member": "Si(100)-(2×1), with one H on each dimer atom", "r²SCAN+rVV10": -0.49, "HSE06-D3(BJ)": -0.64, "rev-vdW-DF2": -0.52, "RPBE": 0.39, "ωB97M-V on a cluster": -0.6}, {"member": "hydroxylated α-Al₂O₃(0001), with 15.3 bridging OH per nm²", "note": "Its own record lists a doubt. Its adsorbed state lies past the path's highest saddle, and isn't the one in which the gas first binds.", "r²SCAN+rVV10": -1.31, "HSE06-D3(BJ)": -1.5, "rev-vdW-DF2": -1.21, "RPBE": 0.18}, {"member": "α-cristobalite SiO₂(101) with 4.9 single silanols per nm²", "r²SCAN+rVV10": -0.67, "HSE06-D3(BJ)": -0.75, "rev-vdW-DF2": -0.58, "RPBE": 0.31, "ωB97M-V on a cluster": -0.75}, {"member": "β-Si₃N₄(0001) with 6.0 NH₂ and 6.0 NH per nm²", "note": "Its own record lists a doubt.", "r²SCAN+rVV10": -1.12, "HSE06-D3(BJ)": -1.29, "rev-vdW-DF2": -1.03, "RPBE": 0.01, "ωB97M-V on a cluster": -1.28}], "agreement": {"margin": 0.03, "all methods but RPBE and ωB97M-V on a cluster": {"on_each_member's_sign": {"agree": 4, "disagree": 0}, "on_each_pair's_order": {"agree": 6, "disagree": 0}}, "all methods": {"on_each_member's_sign": {"agree": 0, "disagree": 3, "too_close_to_tell": 1}, "on_each_pair's_order": {"agree": 5, "disagree": 1}}, "HSE06-D3(BJ) against r²SCAN+rVV10": {"on_each_member's_sign": {"agree": 4, "disagree": 0}, "on_each_pair's_order": {"agree": 6, "disagree": 0}, "mean_difference": -0.147, "mean_absolute_difference_as_percent_of_the_mean_size": 16.4, "mean_absolute_difference_in_changes_between_members_as_percent_of_their_mean_size": 12.0}, "rev-vdW-DF2 against r²SCAN+rVV10": {"on_each_member's_sign": {"agree": 4, "disagree": 0}, "on_each_pair's_order": {"agree": 6, "disagree": 0}, "mean_difference": 0.0625, "mean_absolute_difference_as_percent_of_the_mean_size": 8.6, "mean_absolute_difference_in_changes_between_members_as_percent_of_their_mean_size": 13.4}, "RPBE against r²SCAN+rVV10": {"on_each_member's_sign": {"agree": 0, "disagree": 3, "too_close_to_tell": 1}, "on_each_pair's_order": {"agree": 5, "disagree": 1}, "mean_difference": 1.12, "mean_absolute_difference_as_percent_of_the_mean_size": 124.8, "mean_absolute_difference_in_changes_between_members_as_percent_of_their_mean_size": 68.0}, "ωB97M-V on a cluster against r²SCAN+rVV10": {"on_each_member's_sign": {"agree": 3, "disagree": 0}, "on_each_pair's_order": {"agree": 3, "disagree": 0}, "mean_difference": -0.117, "mean_absolute_difference_as_percent_of_the_mean_size": 15.4, "mean_absolute_difference_in_changes_between_members_as_percent_of_their_mean_size": 12.7}}}, {"quantity": "the reaction energy, in eV", "methods_and_checks": [{"for": ["Si(100)-(2×1), with one H on each dimer atom"], "about": "Plane-wave PAW DFT on slabs in VASP 6.6.1, with no zero-point terms. A learned potential proposed the structures, r²SCAN+rVV10 converged them, and any other method is a single point on those. This sort of step hasn't been checked against measurements. Where 17 of our saddles' energies from the gas were set against experiments, mostly for small molecules on silicon and metals, r²SCAN+rVV10 was off by 0.38 eV on average (70% of their mean size), and too low in 16. On the same structures the error was 0.30 eV (55%) in rev-vdW-DF2, 0.28 eV (51%) in RPBE. These checks, and any counts of repeated searches, are from calculations in our DFT code, another code. On our DFT code's structures for 81 cases, VASP's barriers and energies differed from that code's by a mean 0.016 eV in r²SCAN+rVV10 (1.4% of their mean size), by 0.009 eV or less in HSE06-D3(BJ) and RPBE (under 1%), and by 0.031 eV in rev-vdW-DF2 (3%). In the 38 quickest of 64 cases that were repeated whole, r²SCAN+rVV10's values differed by a median 0.013 eV (1%). But three of those searches ended with another path or site, and had values up to fourfold, or 1.5 eV, apart. RPBE has no dispersion term, so can put a state that dispersion binds, as it does a large adsorbed molecule, far too high. The methods' agreement is therefore also counted without it. A value “on a cluster” is a hybrid's on the slab, corrected to the named method on a cluster that is cut from it, and so isn't independent of that hybrid's."}, {"for": ["hydroxylated α-Al₂O₃(0001), with 15.3 bridging OH per nm²"], "about": "Plane-wave PAW DFT on slabs in VASP 6.6.1, with no zero-point terms. A learned potential proposed the structures, r²SCAN+rVV10 converged them, and any other method is a single point on those. This sort of step missed our check against measurements. Against 4 measured apparent activation energies, of silanes with silica's OH and of water with Al–CH₃, with zero-point terms added, r²SCAN+rVV10 was off by 0.27 eV on average (31% of their mean size), and too low in 2. On the same structures the error was 0.26 eV (30%) in HSE06-D3(BJ), 0.28 eV (33%) in rev-vdW-DF2, 0.48 eV (56%) in RPBE. Of 5 differences over 0.3 eV between those cases, r²SCAN+rVV10 had the right sign in 3, and was off by 0.45 eV (55%) on average. One reference was measured in supercritical CO₂, and one is our slope through two measured rates. No barrier of a metal precursor, or on a nitride, was checked. As a rough test of energies, one molecule's ligand exchanges in r²SCAN+rVV10 released this share of a whole cycle's measured heat, which includes the film's condensation: 72% for Al₂O₃. These checks, and any counts of repeated searches, are from calculations in our DFT code, another code. On our DFT code's structures for 81 cases, VASP's barriers and energies differed from that code's by a mean 0.016 eV in r²SCAN+rVV10 (1.4% of their mean size), by 0.009 eV or less in HSE06-D3(BJ) and RPBE (under 1%), and by 0.031 eV in rev-vdW-DF2 (3%). In the 38 quickest of 64 cases that were repeated whole, r²SCAN+rVV10's values differed by a median 0.013 eV (1%). But three of those searches ended with another path or site, and had values up to fourfold, or 1.5 eV, apart. RPBE has no dispersion term, so can put a state that dispersion binds, as it does a large adsorbed molecule, far too high. The methods' agreement is therefore also counted without it."}, {"for": ["α-cristobalite SiO₂(101) with 4.9 single silanols per nm²", "β-Si₃N₄(0001) with 6.0 NH₂ and 6.0 NH per nm²"], "about": "Plane-wave PAW DFT on slabs in VASP 6.6.1, with no zero-point terms. A learned potential proposed the structures, r²SCAN+rVV10 converged them, and any other method is a single point on those. This sort of step missed our check against measurements. Against 4 measured apparent activation energies, of silanes with silica's OH and of water with Al–CH₃, with zero-point terms added, r²SCAN+rVV10 was off by 0.27 eV on average (31% of their mean size), and too low in 2. On the same structures the error was 0.26 eV (30%) in HSE06-D3(BJ), 0.28 eV (33%) in rev-vdW-DF2, 0.48 eV (56%) in RPBE. Of 5 differences over 0.3 eV between those cases, r²SCAN+rVV10 had the right sign in 3, and was off by 0.45 eV (55%) on average. One reference was measured in supercritical CO₂, and one is our slope through two measured rates. No barrier of a metal precursor, or on a nitride, was checked. As a rough test of energies, one molecule's ligand exchanges in r²SCAN+rVV10 released this share of a whole cycle's measured heat, which includes the film's condensation: 72% for Al₂O₃. These checks, and any counts of repeated searches, are from calculations in our DFT code, another code. On our DFT code's structures for 81 cases, VASP's barriers and energies differed from that code's by a mean 0.016 eV in r²SCAN+rVV10 (1.4% of their mean size), by 0.009 eV or less in HSE06-D3(BJ) and RPBE (under 1%), and by 0.031 eV in rev-vdW-DF2 (3%). In the 38 quickest of 64 cases that were repeated whole, r²SCAN+rVV10's values differed by a median 0.013 eV (1%). But three of those searches ended with another path or site, and had values up to fourfold, or 1.5 eV, apart. RPBE has no dispersion term, so can put a state that dispersion binds, as it does a large adsorbed molecule, far too high. The methods' agreement is therefore also counted without it. A value “on a cluster” is a hybrid's on the slab, corrected to the named method on a cluster that is cut from it, and so isn't independent of that hybrid's."}], "members": [{"member": "Si(100)-(2×1), with one H on each dimer atom", "r²SCAN+rVV10": -0.83, "HSE06-D3(BJ)": -1.07, "rev-vdW-DF2": -0.89, "RPBE": -0.14, "ωB97M-V on a cluster": -0.86}, {"member": "hydroxylated α-Al₂O₃(0001), with 15.3 bridging OH per nm²", "note": "Its own record lists a doubt. In RPBE another of its products lies lower.", "r²SCAN+rVV10": -2.37, "HSE06-D3(BJ)": -2.51, "rev-vdW-DF2": -2.25, "RPBE": -0.57}, {"member": "α-cristobalite SiO₂(101) with 4.9 single silanols per nm²", "note": "In RPBE another of its products lies lower.", "r²SCAN+rVV10": -2.7, "HSE06-D3(BJ)": -2.73, "rev-vdW-DF2": -2.53, "RPBE": -1.54}, {"member": "β-Si₃N₄(0001) with 6.0 NH₂ and 6.0 NH per nm²", "note": "Its own record lists a doubt.", "r²SCAN+rVV10": -2.06, "HSE06-D3(BJ)": -2.23, "rev-vdW-DF2": -1.96, "RPBE": -0.94}], "agreement": {"margin": 0.03, "all methods but RPBE and ωB97M-V on a cluster": {"on_each_member's_sign": {"agree": 4, "disagree": 0}, "on_each_pair's_order": {"agree": 6, "disagree": 0}}, "all methods": {"on_each_member's_sign": {"agree": 4, "disagree": 0}, "on_each_pair's_order": {"agree": 5, "disagree": 1}}, "HSE06-D3(BJ) against r²SCAN+rVV10": {"on_each_member's_sign": {"agree": 4, "disagree": 0}, "on_each_pair's_order": {"agree": 6, "disagree": 0}, "mean_difference": -0.145, "mean_absolute_difference_as_percent_of_the_mean_size": 7.3, "mean_absolute_difference_in_changes_between_members_as_percent_of_their_mean_size": 11.1}, "rev-vdW-DF2 against r²SCAN+rVV10": {"on_each_member's_sign": {"agree": 4, "disagree": 0}, "on_each_pair's_order": {"agree": 6, "disagree": 0}, "mean_difference": 0.0825, "mean_absolute_difference_as_percent_of_the_mean_size": 5.7, "mean_absolute_difference_in_changes_between_members_as_percent_of_their_mean_size": 12.0}, "RPBE against r²SCAN+rVV10": {"on_each_member's_sign": {"agree": 4, "disagree": 0}, "on_each_pair's_order": {"agree": 5, "disagree": 1}, "mean_difference": 1.19, "mean_absolute_difference_as_percent_of_the_mean_size": 59.9, "mean_absolute_difference_in_changes_between_members_as_percent_of_their_mean_size": 56.9}}}]}